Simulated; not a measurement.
{"formula": "Y12Al7As", "space_group": "I4/mcm", "property": "electric field gradients and quadrupole couplings", "method": {"name": "r²SCAN", "program": "dft", "known_error": "In our tests on 74 crystals, none a known magnet or with a U, 83 quadrupole couplings lay typically 10% from the measured ones, but small ones can be far off, and in four salts with nearly degenerate d orbitals Fe's Mössbauer splittings were mostly 1.6 to 3 times too large."}, "notes": ["The gradients are for atoms at rest. Vzz is the tensor's principal value of largest size. A coupling is the size of eQVzz/h, for the isotope's tabulated quadrupole moment Q (Stone, IAEA, INDC(NDS)-0833, 2021). A site's number counts its element's sites in the structure's order.", "The gradients are those of the magnetic state, whose order, uneven filling of the orbitals or slight distortion can give a site a gradient or an asymmetry that the structure's symmetry forbids. Where it makes a site's atoms differ, the largest is given. An NQR line leaves out the hyperfine field of that order, which would split it."], "caution": "Some of these results are doubtful; see the notes after them.", "values": {"sites": {"Y1": {"Vzz_1e21_V_per_m2": 6.26, "asymmetry": 0.82}, "Y2": {"Vzz_1e21_V_per_m2": 5.28, "asymmetry": 0.64}, "Y3": {"Vzz_1e21_V_per_m2": 2.76, "asymmetry": 0.5}, "Al1": {"Vzz_1e21_V_per_m2": -1.05, "asymmetry": 0.0, "isotope": "27Al", "quadrupole_coupling_size_MHz": 3.73, "highest_NQR_line_MHz": 1.12}, "Al2": {"Vzz_1e21_V_per_m2": 1.32, "asymmetry": 0.83, "isotope": "27Al", "quadrupole_coupling_size_MHz": 4.68, "highest_NQR_line_MHz": 1.27}, "Al3": {"Vzz_1e21_V_per_m2": 0.84, "asymmetry": 0.4, "isotope": "27Al", "quadrupole_coupling_size_MHz": 2.99, "highest_NQR_line_MHz": 0.873}, "As": {"Vzz_1e21_V_per_m2": 3.38, "asymmetry": 0.0, "Vzz_axis": "along c", "isotope": "75As", "quadrupole_coupling_size_MHz": 25.4, "highest_NQR_line_MHz": 12.7}}}, "structure": {"cell": {"a": 11.676, "c": 15.343}, "sites": [["Y", "8g", 0, 0.5, 0.1474], ["Y", "8h", 0.1709, 0.6709, 0], ["Y", "32m", 0.0652, 0.2007, 0.1365], ["Al", "4c", 0, 0, 0], ["Al", "8h", 0.3811, 0.8811, 0], ["Al", "16l", 0.1785, 0.6785, 0.2031], ["As", "4a", 0, 0, 0.25]], "relaxed_in": "r²SCAN", "starting_structure": "a guess, made by putting other elements into another crystal's structure, and relaxing or resizing it with learned potentials"}, "ground_state": {"method": "r²SCAN", "program": "dft", "energy_above_hull_meV_per_atom": 0, "magnetic_order": "ferromagnetic", "kind_of_order_is_decided_in_this_method": false}, "notes_on_the_results": {"notes": ["By Löwdin's projections, As's p orbital along the axis of Vzz holds 1.27 electrons, and the two across it 1.34 each on average. These counts move charge from anions to cations, so they compare only between sites with like neighbours, and to about 0.03 electron. In our tests an imbalance of under 0.2 electron followed the gradient poorly.", "At Y1, Y2, Y3, Al1, Al2 and Al3, a coarser mesh of k-points may change the gradient by up to a quarter, or by 0.04 × 10²¹ V/m² where it is small.", "Where the asymmetry is near 1, Vzz's sign and axis say little.", "The remaining notes are on the crystal's structure and ground state.", "The magnetic order is undecided, since the lowest states are too close to rank with confidence. DFT often gives a metal weak moments that the real one lacks, so this one's may not be real."]}, "run_times": {"this_property": ["r²SCAN single point with electric field gradients, 2 runs (40 atoms, spin-polarised): 90 s (75 k-points) and 3.0 min (5×5×5 k-mesh) on 16 vCPUs (Intel Xeon).", "r²SCAN single point (40 atoms, 5×5×5 k-mesh, spin-polarised): 2.7 min on 16 vCPUs (Intel Xeon).", "Together these used 1.9 vCPU-hours."]}}